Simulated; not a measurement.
{"material": "amorphous SiO₂/largely crystalline HfO₂ with an oxide layer of 75% Na and 25% In", "family": "dipole layers between amorphous silica and largely crystalline hafnia", "design": {"dopant": "In", "codopant": "Na", "share": 75}, "added_cations_1e14_per_cm2": {"In": 1.81, "Na": 5.44}, "method": "Learned potentials made this structure. NEP89 quenched the two films, and PET-MAD relaxed them, and then, with every mass set to 25 u, melted the middle of the stack at 5000 K, held it at 3200 K for 4.5 ps, cooled it to 1400 K in 9 ps and then to 100 K, and relaxed it. r²SCAN at 500 eV (PAW, Γ point, dipole correction) then relaxed it for up to 12 steps, towards 0.12 eV/Å. Atoms tagged 0 stayed where the potentials put them, and those tagged 2 moved as one body. The undoped stacks' and crystalline oxides' values were calculated beforehand in the DFT code, with the same PAW files. A threshold shift is the vacuum step of a blank, which is the same stack with a layer of HfO₂, less this stack's.", "check_against_measurements": "This method missed its check: for six elements, differences between mean shifts were 0.32 V off, where 0.25 was allowed and predicting no change gives 0.44. That supports a large change's direction, and not its size. The other quantities are unchecked. No measured shift was compared for In. No measured shift was compared for Na.", "limits": "There is no silicon channel, gate metal or fixed charge, and the layer was put at the interface by hand. The potentials have no explicit long-range electrostatics. PET-MAD's energies favour large dipoles more than r²SCAN's do, so it probably exaggerates differences between layers. The slab's free faces can set its gap. The melt's height is fixed by an assumed volume for each oxide, which the added thickness mostly repeats.", "note": "This is one small glass. Its step scatters from glass to glass by 0.6 to 1.2 V, depending on the layer, so only the mean of many is a prediction. A state's shares are as the DFT code divides it among the atoms, and another division would give other shares.", "zero_of_the_shifts": "The blank only adds HfO₂ to HfO₂, which should shift nothing, yet its vacuum step lies 0.26 ± 0.05 V from that of the stack with no layer, for an unknown cause. So the zero of these shifts is unsure by about that much, and those from the blank were mostly more negative than the measured ones.", "threshold_shift_of_all_cells_V": {"mean": -1.382, "standard_error": 0.087, "cells": 126, "mean_from_the_stack_with_no_layer": -1.115}, "r2SCAN": {"vacuum_step_hafnia_less_silica_eV": -0.244, "slab_gap_eV": 3.421, "highest_filled_state_shares": {"O": 0.95, "Si": 0.0, "Hf": 0.05, "In": 0.0, "Na": 0.0}, "lowest_empty_state_shares": {"O": 0.55, "Si": 0.04, "Hf": 0.09, "In": 0.28, "Na": 0.04}, "threshold_shift_V": -1.396, "largest_force_left_eV_per_angstrom": 0.109, "dopants": {"In": {"effective_coordination_number": 4.12, "oxygen_bond_angstrom": 2.095, "share_of_its_oxygens_on_Si": 0.62, "share_of_its_oxygens_on_Hf": 0.62}, "Na": {"effective_coordination_number": 4.83, "oxygen_bond_angstrom": 2.422, "share_of_its_oxygens_on_Si": 0.66, "share_of_its_oxygens_on_Hf": 0.52}}, "Si_O_Si_bridges": 42, "oxygens_on_one_Si": 12, "O_O_bonds": 0}, "HSE06_on_that_structure": {"vacuum_step_hafnia_less_silica_eV": -0.307, "slab_gap_eV": 4.507}, "structure_from_the_learned_potentials": {"cell_angstrom": [10.5, 10.5, 28.0], "elements": "O O Si O Si O Si O O O O Si O Si O O Si O O O O O O Si O O O O Si O O O Si Si Si O O Si O O Si O Si O O Si Si O O Si O Si Si O Si Si O O O O O O O O O O O Si O O Si Si O O Hf Hf O O O Hf Hf O O O O Hf Hf O Hf O Hf Hf O O O O O O O Hf Hf O O O O O O O O O Hf Hf O O O Hf Hf O O Hf O Hf O O O O Hf O Hf Hf O Hf Hf O O O O O Hf O Hf O O O O O O O In In Na Na O Na O Na Na Na", "tags": "00001100111011010101000000110000100001011011001110101111010001100100101011122122111212212221211121221111211112211212122221222111222112221212122111111111111111", "positions_angstrom": [[2.664, 7.051, 7.407], [5.564, 3.476, 7.878], [6.219, 0.589, 6.908], [2.446, 10.055, 8.818], [6.107, 3.908, 13.982], [6.476, 9.772, 9.766], [6.163, 3.412, 6.378], [1.375, 8.033, 5.374], [8.268, 9.016, 11.457], [7.116, 7.082, 10.132], [9.909, 0.245, 12.561], [8.824, 4.387, 7.196], [3.796, 6.403, 12.399], [3.611, 4.782, 15.549], [7.292, 1.156, 8.02], [1.444, 5.307, 10.542], [5.41, 6.345, 5.884], [4.086, 7.094, 9.809], [6.736, 7.254, 5.575], [0.159, 9.757, 10.222], [0.376, 8.959, 7.626], [8.032, 5.595, 7.876], [9.531, 3.603, 8.436], [0.558, 3.048, 8.458], [3.46, 4.846, 8.457], [6.916, 9.828, 6.174], [7.105, 5.204, 14.028], [4.564, 4.303, 14.357], [0.179, 8.973, 6.027], [4.008, 6.889, 5.19], [3.392, 2.081, 8.478], [5.607, 4.732, 5.56], [2.163, 3.84, 10.885], [7.649, 8.38, 6.366], [3.836, 6.4, 8.334], [9.908, 4.815, 6.055], [5.872, 1.86, 5.911], [9.4, 10.244, 11.142], [5.21, 6.528, 7.483], [1.472, 7.698, 9.586], [6.932, 3.006, 11.33], [7.77, 8.082, 7.976], [3.996, 7.67, 11.378], [9.634, 6.552, 9.635], [9.162, 8.438, 5.728], [3.307, 0.58, 7.856], [8.172, 6.803, 8.922], [8.242, 2.518, 12.136], [7.246, 4.258, 10.434], [0.934, 4.253, 5.95], [1.914, 3.514, 12.428], [4.21, 3.451, 8.742], [7.141, 0.754, 9.584], [3.046, 6.278, 15.154], [1.106, 9.174, 9.048], [6.839, 8.564, 10.772], [0.987, 2.714, 5.328], [6.246, 1.786, 10.435], [1.383, 4.032, 7.479], [1.86, 5.415, 5.316], [4.829, 0.07, 7.604], [1.116, 2.918, 9.962], [8.652, 0.758, 10.137], [2.594, 0.757, 6.401], [7.766, 3.491, 6.396], [5.825, 3.36, 12.488], [0.278, 0.039, 5.521], [2.464, 6.873, 5.787], [5.526, 8.277, 11.706], [0.528, 1.597, 7.71], [0.566, 6.689, 10.435], [1.073, 1.298, 6.18], [0.296, 2.07, 17.103], [3.741, 3.598, 10.412], [6.34, 3.209, 17.107], [2.65, 8.728, 22.389], [1.179, 8.731, 20.996], [9.586, 3.365, 14.555], [9.15, 8.739, 20.788], [2.652, 1.726, 22.388], [7.852, 9.112, 16.053], [10.44, 0.033, 19.199], [5.162, 10.455, 19.104], [1.504, 10.48, 22.81], [10.354, 6.992, 19.198], [2.651, 5.224, 22.386], [0.067, 3.478, 21.273], [10.263, 3.492, 19.117], [7.904, 5.23, 22.373], [3.949, 6.977, 22.759], [5.314, 6.979, 21.283], [3.839, 1.539, 18.542], [3.948, 10.478, 22.764], [2.289, 3.816, 15.764], [0.722, 8.56, 17.121], [10.359, 5.366, 16.788], [9.15, 1.729, 20.791], [6.708, 2.787, 15.007], [1.182, 5.227, 20.99], [5.312, 10.478, 21.286], [1.082, 3.937, 17.64], [0.459, 5.97, 14.417], [4.828, 1.933, 16.959], [2.724, 3.37, 18.661], [3.896, 8.732, 20.803], [7.694, 4.739, 16.762], [5.879, 8.754, 16.478], [5.318, 3.6, 19.051], [7.78, 8.523, 18.23], [6.426, 8.73, 20.99], [5.315, 3.478, 21.283], [8.83, 5.291, 15.256], [7.647, 2.014, 17.942], [6.428, 1.727, 20.996], [0.338, 7.15, 11.957], [0.069, 6.979, 21.272], [1.212, 6.841, 16.183], [9.201, 6.982, 22.741], [6.758, 10.477, 22.808], [7.903, 8.73, 22.375], [9.154, 5.231, 20.788], [5.79, 8.682, 18.435], [1.504, 3.479, 22.81], [9.199, 10.482, 22.751], [3.9, 1.726, 20.802], [1.237, 0.976, 14.761], [0.937, 0.144, 16.516], [2.258, 5.779, 17.708], [7.906, 1.728, 22.379], [0.066, 10.482, 21.276], [3.948, 3.474, 22.759], [9.754, 8.714, 18.649], [9.425, 1.706, 18.6], [6.428, 5.23, 20.989], [6.759, 3.482, 22.804], [1.506, 6.976, 22.804], [5.077, 6.902, 19.036], [9.199, 3.48, 22.744], [1.92, 6.993, 13.261], [3.9, 5.225, 20.803], [3.942, 5.133, 18.708], [1.182, 1.73, 20.994], [6.76, 6.981, 22.803], [4.663, 4.822, 16.802], [1.544, 8.354, 14.589], [7.854, 10.281, 14.524], [2.477, 0.434, 17.682], [9.345, 10.256, 16.946], [8.513, 1.596, 13.919], [1.09, 2.977, 14.227], [5.547, 5.388, 11.23], [9.458, 8.386, 13.41], [8.581, 7.402, 15.374], [1.656, 10.244, 12.912], [2.797, 8.585, 11.914], [8.744, 5.429, 18.659], [9.438, 4.008, 10.843], [5.282, 7.168, 14.495]]}, "structure_after_r2SCAN": {"cell_angstrom": [10.5, 10.5, 28.0], "elements": "O O Si O Si O Si O O O O Si O Si O O Si O O O O O O Si O O O O Si O O O Si Si Si O O Si O O Si O Si O O Si Si O O Si O Si Si O Si Si O O O O O O O O O O O Si O O Si Si O O Hf Hf O O O Hf Hf O O O O Hf Hf O Hf O Hf Hf O O O O O O O Hf Hf O O O O O O O O O Hf Hf O O O Hf Hf O O Hf O Hf O O O O Hf O Hf Hf O Hf Hf O O O O O Hf O Hf O O O O O O O In In Na Na O Na O Na Na Na", "tags": "00001100111011010101000000110000100001011011001110101111010001100100101011122122111212212221211121221111211112211212122221222111222112221212122111111111111111", "positions_angstrom": [[2.664, 7.051, 7.407], [5.564, 3.476, 7.878], [6.219, 0.589, 6.908], [2.446, 10.055, 8.818], [6.352, 3.972, 13.924], [6.522, 9.784, 9.773], [6.163, 3.412, 6.378], [1.375, 8.033, 5.374], [8.313, 9.048, 11.477], [7.176, 7.099, 10.144], [10.012, 0.272, 12.525], [8.824, 4.387, 7.196], [3.871, 6.376, 12.339], [3.854, 4.821, 15.503], [7.292, 1.156, 8.02], [1.471, 5.301, 10.53], [5.41, 6.345, 5.884], [4.137, 7.101, 9.786], [6.736, 7.254, 5.575], [0.185, 9.717, 10.214], [0.376, 8.959, 7.626], [8.032, 5.595, 7.876], [9.531, 3.603, 8.436], [0.558, 3.048, 8.458], [3.46, 4.846, 8.457], [6.916, 9.828, 6.174], [7.396, 5.233, 13.941], [4.84, 4.471, 14.293], [0.179, 8.973, 6.027], [4.008, 6.889, 5.19], [3.392, 2.081, 8.478], [5.607, 4.732, 5.56], [2.204, 3.841, 10.868], [7.649, 8.38, 6.366], [3.836, 6.4, 8.334], [9.908, 4.815, 6.055], [5.872, 1.86, 5.911], [9.455, 10.256, 11.132], [5.21, 6.528, 7.483], [1.514, 7.682, 9.564], [7.072, 3.028, 11.292], [7.77, 8.082, 7.976], [4.064, 7.664, 11.358], [9.678, 6.561, 9.616], [9.162, 8.438, 5.728], [3.307, 0.58, 7.856], [8.204, 6.803, 8.92], [8.381, 2.538, 12.099], [7.377, 4.272, 10.381], [0.934, 4.253, 5.95], [1.99, 3.508, 12.404], [4.21, 3.451, 8.742], [7.196, 0.756, 9.585], [3.235, 6.301, 15.13], [1.126, 9.152, 9.04], [6.897, 8.58, 10.782], [0.987, 2.714, 5.328], [6.337, 1.809, 10.442], [1.383, 4.032, 7.479], [1.86, 5.415, 5.316], [4.829, 0.07, 7.604], [1.149, 2.923, 9.949], [8.716, 0.753, 10.101], [2.594, 0.757, 6.401], [7.766, 3.491, 6.396], [5.987, 3.415, 12.45], [0.278, 0.039, 5.521], [2.464, 6.873, 5.787], [5.583, 8.281, 11.703], [0.528, 1.597, 7.71], [0.605, 6.692, 10.433], [1.073, 1.298, 6.18], [0.602, 2.044, 17.033], [3.784, 3.594, 10.4], [6.621, 3.229, 17.074], [2.991, 8.701, 22.32], [1.52, 8.704, 20.926], [9.801, 3.344, 14.525], [9.491, 8.712, 20.719], [2.993, 1.699, 22.319], [8.1, 9.11, 16.044], [10.78, 0.014, 19.127], [5.481, 10.446, 19.038], [1.845, 10.452, 22.74], [10.662, 6.973, 19.114], [2.992, 5.197, 22.317], [0.408, 3.45, 21.204], [10.583, 3.448, 19.059], [8.245, 5.203, 22.304], [4.29, 6.95, 22.69], [5.655, 6.952, 21.214], [4.162, 1.516, 18.475], [4.288, 10.45, 22.695], [2.576, 3.796, 15.7], [1.046, 8.564, 17.108], [10.628, 5.307, 16.753], [9.492, 1.702, 20.722], [6.928, 2.832, 14.933], [1.523, 5.2, 20.921], [5.652, 10.451, 21.217], [1.389, 3.897, 17.595], [0.652, 5.923, 14.392], [5.144, 1.922, 16.892], [3.038, 3.342, 18.605], [4.237, 8.705, 20.734], [7.951, 4.774, 16.702], [6.139, 8.698, 16.457], [5.644, 3.6, 18.973], [8.053, 8.551, 18.201], [6.767, 8.703, 20.921], [5.656, 3.45, 21.214], [9.102, 5.291, 15.198], [7.975, 2.052, 17.858], [6.769, 1.7, 20.927], [0.4, 7.149, 11.955], [0.41, 6.952, 21.203], [1.437, 6.822, 16.193], [9.542, 6.955, 22.672], [7.099, 10.449, 22.739], [8.244, 8.703, 22.306], [9.495, 5.204, 20.719], [6.068, 8.648, 18.408], [1.845, 3.452, 22.741], [9.54, 10.454, 22.682], [4.241, 1.698, 20.733], [1.493, 0.936, 14.705], [1.239, 0.107, 16.47], [2.535, 5.753, 17.664], [8.246, 1.7, 22.31], [0.407, 10.454, 21.207], [4.289, 3.447, 22.69], [10.046, 8.7, 18.604], [9.734, 1.674, 18.535], [6.769, 5.203, 20.92], [7.1, 3.455, 22.735], [1.847, 6.949, 22.735], [5.389, 6.854, 18.982], [9.54, 3.453, 22.675], [2.025, 6.986, 13.242], [4.241, 5.198, 20.734], [4.226, 5.117, 18.657], [1.523, 1.703, 20.925], [7.101, 6.953, 22.734], [4.922, 4.835, 16.742], [1.673, 8.346, 14.557], [8.059, 10.297, 14.532], [2.803, 0.428, 17.598], [9.628, 10.241, 16.907], [8.665, 1.622, 13.892], [1.307, 2.933, 14.242], [5.611, 5.363, 11.159], [9.63, 8.473, 13.411], [8.872, 7.416, 15.374], [1.799, 10.271, 12.832], [2.862, 8.578, 11.872], [9.057, 5.398, 18.6], [9.556, 4.085, 10.915], [5.549, 7.088, 14.49]]}, "run_times": ["melt and quench of 2 cells with the learned potential PET-MAD, 64 runs (158 atoms): 2,750 to 7,012 s each on 4 vCPUs (AMD EPYC, Intel Xeon).", "r²SCAN relaxation, 126 runs (158 atoms): 117 to 786 s each on 16 vCPUs (AMD EPYC, Intel Xeon).", "HSE06 single point, 4 runs (158 atoms): 365 to 646 s each on 16 vCPUs (AMD EPYC)."]}